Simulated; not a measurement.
{"formula": "Sc5IrPd4", "space_group": "P4/mmm", "property": "Bader charges", "method": {"name": "r²SCAN, with Bader's analysis of the density", "program": "our DFT code", "known_error": "In our tests on over 100 crystals, our DFT code's and VASP's mean charges of an element differed by 0.01 e in the median, and by about 0.3 e at most, in perchlorates, where our DFT code's match a calculation with all the electrons."}, "notes": ["Sites are numbered by element in the order of the structure's list, and are given only where an element's atoms differ by 0.05 e or more.", "A Bader charge is not an oxidation state: in a salt it's usually smaller, and in an alloy it also counts how the atoms share the space.", "Our own script averages the atoms' charges, and gives any maximum of the density on a bond between two like atoms of a non-metal or metalloid to those atoms.", "Electrons between the atoms, as in an electride, count as an atom's unless the density has a maximum there.", "The values leave out spin–orbit coupling."], "caution": "The crystal's structure or ground state is in some doubt; see the notes after the results.", "values": {"mean_charges_e": {"Sc": 1.61, "Ir": -1.84, "Pd": -1.55}, "charges_of_unlike_sites_e": {"Pd1": -1.58, "Pd2": -1.51}, "mean_basin_volumes_Å3": {"Sc": 10.6, "Ir": 25.5, "Pd": 24.4}}, "structure": {"cell": {"a": 3.255, "c": 16.607}, "sites": [["Sc", "1a", 0, 0, 0], ["Sc", "2g", 0, 0, 0.2015], ["Sc", "2g", 0, 0, 0.4038], ["Ir", "1d", 0.5, 0.5, 0.5], ["Pd", "2h", 0.5, 0.5, 0.1012], ["Pd", "2h", 0.5, 0.5, 0.3018]], "relaxed_in": "r²SCAN", "starting_structure": "a calculated one from the Alexandria database"}, "ground_state": {"method": "r²SCAN", "program": "our DFT code", "energy_above_hull_meV_per_atom": 9, "magnetic_order": "antiferromagnetic", "kind_of_order_is_decided_in_this_method": false}, "notes_on_the_results": {"notes": ["The remaining notes are on the crystal's structure and ground state.", "The magnetic order is undecided, since the lowest states are too close to rank with confidence. DFT often gives a metal weak moments that the real one lacks, so this one's may not be real."]}, "run_times": {"this_property": ["Our DFT code, r²SCAN single point with Bader charges (20 atoms, 242 k-points, spin-polarised): 86 s on 16 vCPUs (AMD EPYC)."]}}